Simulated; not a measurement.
{"formula": "FeRh2Cu2", "space_group": "R-3m", "property": "relaxed structure and formation energy", "method": {"name": "r²SCAN", "program": "dft", "known_error": "On magnetic metals in our tests, it missed measured formation enthalpies by 0.08 eV per atom and volumes by 2% on average. Its competing phases and elements may have used any of our builds. Put on one zero, their energies agreed within 0.13 meV per atom in nine of ten, but about one magnetic run in fifty ended in another state."}, "notes": ["A learned potential took the relaxation's first steps, and DFT finished it. No distortion of lower symmetry was looked for, except any that an order of spins or orbitals brings, so the crystal may be unstable against one.", "The hull is built from a list of measured and predicted phases of these elements, in the same method. Most of those were relaxed by a learned potential and then loosely by DFT, which in a few left the potential's cell as it was.", "In our tests the cohesive energies of 22 transition metals missed by 0.4 eV per atom on average, and a compound carries its elements' errors in proportion.", "The states at the Fermi level are averaged over about 0.1 eV.", "The formation energy is relative to ferromagnetic bcc Fe, fcc Rh and fcc Cu.", "Our list of phases has no other structure of this formula, so none was compared.", "r²SCAN puts the magnetic metals Cr, Fe and Co too low in energy beside many of their compounds, so one that has been made can seem unstable, most of all where that element is among its competing phases. In our tests, the formation energies of CoSb, Co₂P, Zr₂Co, HfCo₂, FeGe, FeSi and Cr₃Si lay about 0.1 to 0.2 eV per atom above measured ones, but those of Pt's alloys with Cr or Fe (CrPt₃, FePt, FePt₃ and Fe₃Pt) lay about as far below.", "The calculation leaves out spin–orbit coupling, which is strong on Rh, and can change or remove the moments, and with them the order and any gap.", "r²SCAN can give a metal moments that are too large, or that the real one lacks, and can choose the wrong order."], "structure": {"cell": {"a": 4.142, "c": 12.9}, "sites": [["Fe", "3a", 0, 0, 0], ["Rh", "6c", 0, 0, 0.3978], ["Cu", "6c", 0, 0, 0.1918]], "relaxed_in": "r²SCAN", "before_relaxation": {"source": "a calculated one from the Alexandria database", "space_group": "R-3m", "cell": {"a": 4.189, "c": 12.951}, "sites": [["Fe", "3a", 0, 0, 0], ["Rh", "6c", 0, 0, 0.397], ["Cu", "6c", 0, 0, 0.1918]]}}, "values": {"formation_energy_eV_per_atom": -0.013, "energy_above_hull_meV_per_atom": 98, "cohesive_energy_eV_per_atom": 4.68, "band_gap_eV": 0.0, "states_at_fermi_level_per_eV_per_atom": 0.59, "unenhanced_sommerfeld_coefficient_mJ_per_K2_per_mol_of_atoms": 1.38, "density_g_per_cm3": 10.11, "volume_Å3_per_atom": 12.77, "magnetic_order": "ferromagnetic", "kind_of_order_is_decided_in_this_method": true, "net_moment_μB_per_formula_unit": 4.94, "dimensions_of_bonding": 3, "is_polar": false, "nearest_neighbours_Å": {"Fe–Cu": 2.47, "Fe–Rh": 2.53}, "neighbours": {"Fe": "2 Cu at 2.47 Å and 6 Rh at 2.53 Å", "Rh": "3 Fe at 2.53 Å, 7 Cu (3 at 2.59, 1 at 2.66 and 3 at 2.90 Å) and 4 Rh (1 at 2.64 and 3 at 2.91 Å)", "Cu": "1 Fe at 2.47 Å, 3 Cu at 2.48 Å and 7 Rh (3 at 2.59, 1 at 2.66 and 3 at 2.90 Å)"}, "lowest_mixture_of_other_formulas": [{"formula": "Fe3Rh4Cu", "space_group": "R-3m", "share_of_atoms": 0.533, "formation_energy_eV_per_atom": -0.207, "structure_is_by_analogy": true}, {"formula": "Cu", "share_of_atoms": 0.333}, {"formula": "Rh", "share_of_atoms": 0.133}], "energy_above_that_mixture_meV_per_atom": 98}, "run_times": {"relaxation_and_ground_state": ["The learned potential PET-OMat, first guess at the structure, which DFT may not use (5 atoms): 15 s on 4 vCPUs (AMD EPYC).", "r²SCAN single point, 9 runs: from 8 s (5 atoms, 196 k-points, spin-polarised) to 31 s (5 atoms, 1,600 k-points, spin-polarised) on 4 vCPUs (Intel Xeon), summing to 2.5 min.", "r²SCAN single point, 7 runs (spin-polarised): from 9 s (20 atoms, 200 k-points, light settings) to 25 s (10 atoms, 350 k-points, light settings) on 16 vCPUs, summing to 2.0 min.", "r²SCAN relaxation, 3 runs (spin-polarised): from 7 s (5 atoms, 675 k-points, 6 steps) to 14 s (20 atoms, 196 k-points, 5 steps) on 16 vCPUs (AMD EPYC), summing to 30 s.", "r²SCAN single point with band energies (5 atoms, 1,600 k-points, bands at 366 k-points, spin-polarised): 22 s on 16 vCPUs (Intel Xeon).", "Together these used 57 vCPU-minutes."]}}